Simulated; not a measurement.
{"title": "P in place of As, by its depth in GaAs(001)-β2(2×4)", "sort": "surface segregation", "process": "epitaxy on GaAs from the vapour, or its doping, pretreatment or contamination", "equation": "P (deep) + As (shallow) → P (shallow) + As (deep)", "surface": "GaAs(001)-β2(2×4): two As dimers on top and one in a trench. It is clean.", "series": [{"series": "surface segregation, as the face changes (dopant: P; its sublattice: anion sites; crystal: GaAs; cover: none)", "what_changes": "the face", "here": "(001)-β2(2×4)"}, {"series": "surface segregation, as the dopant changes (its sublattice: anion sites; crystal: GaAs; face: (001)-β2(2×4); cover: none)", "what_changes": "the dopant", "here": "P"}, {"series": "surface segregation, as the crystal changes (dopant: P; its sublattice: anion sites; face: (001)-β2(2×4); cover: none)", "what_changes": "the crystal", "here": "GaAs"}], "method": {"slab": "The slab has 11 atomic layers, and was built at the bulk's r²SCAN+rVV10 lattice constants. Its lowest two layers are held, as is the underside's ending of H on three dangling bonds in four. The top's reconstruction and cover were chosen, and weren't tested against others. The dopant was relaxed from the lattice's sites. No other form, such as an interstitial, was searched for. For this record DFT relaxed all but the 56 held atoms of the slab's 188 (Ga₇₆As₈₇PH₂₄), in a periodic cell of 15.97 by 15.97 Å at 90° (2.55 nm²) that is 27.5 Å high.", "dft": "Plane-wave PAW DFT in our DFT code, with a cutoff of 510 eV (around which the plane waves fade out), the single k-point (0.25, 0.25), Gaussian smearing of 0.02 eV and a dipole correction. Structures were converged on r²SCAN+rVV10's own forces, to 0.03 eV/Å unless a doubt says otherwise, by our optimiser, in which a learned potential only chooses the next point. Each energy is then a single point with a search for lower electronic states, magnetic ones included. The values in HSE06-D3(BJ), rev-vdW-DF2, RPBE and ωB97M-V are such single points on r²SCAN+rVV10's structures, and not those methods' own minima or saddles. RPBE has no dispersion term, so can put a state that dispersion binds, as it does a large adsorbed molecule, far too high.", "search": "Each slab was relaxed by DFT from the built lattice, with no search for rebuilt forms, so a lower form may exist."}, "known_errors": ["This sort of step missed our check against measurements. Against 6 measured segregation enthalpies on Si(001) and Ge(001), r²SCAN+rVV10 was off by 0.29 eV on average (53% of their mean size), and too low in 4. On the same structures the error was 0.30 eV (53%) in HSE06-D3(BJ), 0.26 eV (47%) in rev-vdW-DF2, 0.28 eV (51%) in RPBE. Of 9 differences over 0.3 eV between those cases, r²SCAN+rVV10 had the right sign in 8, and was off by 0.39 eV (72%) on average. The references are all one laboratory's, from growth that may not have reached equilibrium, and no compound was checked.", "On our structures, mostly of non-metals, VASP's single points repeated 133 of r²SCAN+rVV10's barriers to 0.008 eV on average (1% of their mean size), and 159 reaction energies to 0.012 eV (1%). A finer k-mesh moved such values by under 0.01 eV on average (under 1%), and by 0.17 eV at most.", "Segregation energies can depend more on the k-mesh than that average, where the dopant gives a carrier. A dopant can also give its carrier to the surface's own states, and its energy then needn't have levelled off by the deep reference's layer.", "Energies are electronic ones, extrapolated to no smearing, with no zero-point, thermal or entropy terms and no spin–orbit coupling. They hold for this slab and coverage, and the slab's size wasn't varied for this case."], "values": [{"quantity": "segregation energy to the top atomic layer", "definition": "The neutral slab's energy with the P atom there, less that with it in the seventh atomic layer, so it's negative where the shallower site is favoured. There is one P atom to 255 Å² of the face, so neither state is the dilute bulk's. Where a layer has several such sites, the lowest counts.", "eV": {"r²SCAN+rVV10": 0.29, "HSE06-D3(BJ)": 0.26, "rev-vdW-DF2": 0.32, "RPBE": 0.33, "ωB97M-V": 0.26}, "agreement": "The slab's 4 methods with dispersion agree on the sign, and span 0.06 eV, or 21% of r²SCAN+rVV10's value. RPBE, without dispersion, has the same sign as r²SCAN+rVV10."}, {"quantity": "segregation energy to the third atomic layer (a fourfold site)", "definition": "As for the value before, at this site.", "eV": {"r²SCAN+rVV10": -0.07, "HSE06-D3(BJ)": -0.08, "rev-vdW-DF2": -0.06, "RPBE": -0.06, "ωB97M-V": -0.07}, "agreement": "The slab's 4 methods with dispersion agree on the sign, and span 0.02 eV. RPBE, without dispersion, has the same sign as r²SCAN+rVV10."}, {"quantity": "segregation energy to the third atomic layer (a threefold site next to one anion)", "definition": "As for the value before, at this site.", "eV": {"r²SCAN+rVV10": 0.3, "HSE06-D3(BJ)": 0.29, "rev-vdW-DF2": 0.32, "RPBE": 0.31, "ωB97M-V": 0.28}, "agreement": "The slab's 4 methods with dispersion agree on the sign, and span 0.04 eV, or 13% of r²SCAN+rVV10's value. RPBE, without dispersion, has the same sign as r²SCAN+rVV10."}, {"quantity": "segregation energy to the fifth atomic layer", "definition": "As for the value before, at this site.", "eV": {"r²SCAN+rVV10": -0.02, "HSE06-D3(BJ)": -0.03, "rev-vdW-DF2": -0.02, "RPBE": -0.03, "ωB97M-V": -0.03}, "agreement": "The slab's 4 methods with dispersion agree on the sign, and span 0.01 eV."}], "states": {"about": "All of these are r²SCAN+rVV10's, unless a key names another method. An atom's number is its place in the cell, and a bonded neighbour is any atom within about 1.3 times the sum of the covalent radii, which at a saddle can be a mere contact. Bader's charges are left out where their basins were doubtful, and on a slab with covalent bonds between like atoms, where their signs can mislead. Löwdin's are on another scale, and are too positive by the electrons that their orbitals miss, as their mean shows. A slab's gap and edges are those of the whole thin slab at its k-points, surface states and underside included, so they aren't the material's own. Those points omit Γ, so they can overstate even the slab's gap, and serve only to compare states. The dipole is the whole cell's, and is positive where its positive end is on top.", "each": [{"state": "P in the top atomic layer", "formula": "Ga₇₆As₈₇PH₂₄", "forms_relaxed_by_dft": 2, "bonded_neighbours_Å": {"P4": "Ga14 2.29, Ga13 2.42, As6 2.39"}, "loewdin_charges_e": {"P4": -0.09, "mean of all atoms": 0.03}, "gap_eV": {"r²SCAN+rVV10": 1.58, "HSE06-D3(BJ)": 2.01}, "band_edges_from_the_vacuum_eV": {"r²SCAN+rVV10": {"highest_filled": -5.4, "lowest_empty": -3.81}, "HSE06-D3(BJ)": {"highest_filled": -5.61, "lowest_empty": -3.6}}, "dipole_e_Å": -0.86, "positions_Å": "P4 8.01 6.73 21.10; As6 8.00 9.11 21.24; Ga13 6.09 6.21 19.72; Ga14 9.44 6.14 19.42"}, {"state": "P in the third atomic layer (a fourfold site)", "formula": "Ga₇₆As₈₇PH₂₄", "forms_relaxed_by_dft": 4, "bonded_neighbours_Å": {"P30": "Ga46 2.34, Ga47 2.35, Ga16 2.36, Ga13 2.36"}, "loewdin_charges_e": {"P30": -0.1, "mean of all atoms": 0.03}, "gap_eV": {"r²SCAN+rVV10": 1.59, "HSE06-D3(BJ)": 2.02}, "band_edges_from_the_vacuum_eV": {"r²SCAN+rVV10": {"highest_filled": -5.38, "lowest_empty": -3.78}, "HSE06-D3(BJ)": {"highest_filled": -5.58, "lowest_empty": -3.57}}, "dipole_e_Å": -0.83, "positions_Å": "Ga13 6.07 6.23 19.66; Ga16 6.07 9.73 19.67; P30 6.07 7.99 18.08; Ga46 4.12 7.99 16.78; Ga47 8.02 7.99 16.77"}, {"state": "P in the third atomic layer (a threefold site next to one anion)", "formula": "Ga₇₆As₈₇PH₂₄", "forms_relaxed_by_dft": 2, "bonded_neighbours_Å": {"P32": "Ga48 2.35, Ga45 2.35, As36 2.41"}, "loewdin_charges_e": {"P32": -0.13, "mean of all atoms": 0.03}, "gap_eV": {"r²SCAN+rVV10": 1.59, "HSE06-D3(BJ)": 2.01}, "band_edges_from_the_vacuum_eV": {"r²SCAN+rVV10": {"highest_filled": -5.39, "lowest_empty": -3.8}, "HSE06-D3(BJ)": {"highest_filled": -5.59, "lowest_empty": -3.58}}, "dipole_e_Å": -0.84, "positions_Å": "P32 14.06 8.70 18.31; As36 14.05 11.10 18.48; Ga45 15.79 8.12 16.82; Ga48 12.32 8.12 16.83"}, {"state": "P in the fifth atomic layer", "formula": "Ga₇₆As₈₇PH₂₄", "forms_relaxed_by_dft": 4, "bonded_neighbours_Å": {"P64": "Ga79 2.34, Ga48 2.36, Ga52 2.38, Ga80 2.38"}, "loewdin_charges_e": {"P64": -0.08, "mean of all atoms": 0.03}, "gap_eV": {"r²SCAN+rVV10": 1.59, "HSE06-D3(BJ)": 2.01}, "band_edges_from_the_vacuum_eV": {"r²SCAN+rVV10": {"highest_filled": -5.38, "lowest_empty": -3.79}, "HSE06-D3(BJ)": {"highest_filled": -5.59, "lowest_empty": -3.57}}, "dipole_e_Å": -0.83, "positions_Å": "Ga48 12.29 8.15 16.78; Ga52 12.21 11.81 16.91; P64 12.02 10.02 15.36; Ga79 10.09 10.00 14.03; Ga80 14.00 10.03 14.05"}, {"state": "P in the seventh atomic layer", "formula": "Ga₇₆As₈₇PH₂₄", "forms_relaxed_by_dft": 6, "bonded_neighbours_Å": {"P91": "Ga71 2.36, Ga107 2.36, Ga108 2.37, Ga75 2.38"}, "loewdin_charges_e": {"P91": -0.07, "mean of all atoms": 0.03}, "gap_eV": {"r²SCAN+rVV10": 1.6, "HSE06-D3(BJ)": 2.02}, "band_edges_from_the_vacuum_eV": {"r²SCAN+rVV10": {"highest_filled": -5.38, "lowest_empty": -3.79}, "HSE06-D3(BJ)": {"highest_filled": -5.59, "lowest_empty": -3.57}}, "dipole_e_Å": -0.83, "positions_Å": "Ga71 10.04 2.07 13.95; Ga75 10.12 5.92 14.08; P91 10.09 4.02 12.63; Ga107 8.15 4.01 11.28; Ga108 11.99 4.00 11.20"}]}, "run_times": ["r²SCAN+rVV10 relaxation in our DFT code, with the learned potential PET-MAD choosing the steps, 18 runs (188 atoms): 386 to 1,551 s each on 16 vCPUs (AMD EPYC, Intel Xeon).", "r²SCAN+rVV10 single point in our DFT code, with a search for lower electronic states, 18 runs (188 atoms): 358 to 1,546 s each on 16 vCPUs (AMD EPYC, AMD EPYC 9755, AMD EPYC 9R45, Intel Xeon, Intel Xeon 6975P-C).", "rev-vdW-DF2 single point in our DFT code, with a search for lower electronic states, 5 runs (188 atoms): 338 to 1,000 s each on 16 vCPUs (Intel Xeon).", "RPBE single point in our DFT code, with a search for lower electronic states, 5 runs (188 atoms): 288 to 548 s each on 16 vCPUs (AMD EPYC, Intel Xeon).", "HSE06-D3(BJ) single point in our DFT code, with a search for lower electronic states, 5 runs (188 atoms): 1,625 to 4,247 s each on 32 vCPUs (AMD EPYC, AMD EPYC 9755, Intel Xeon).", "a run of our DFT code that needed more memory, 5 runs (188 atoms): 2,060 to 8,476 s each on 32 vCPUs (Intel Xeon).", "ωB97M-V single point in our DFT code, with a search for lower electronic states, 5 runs (188 atoms): 178 to 181 s each on one H100."]}